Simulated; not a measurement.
{"title": "Dissociative adsorption, on bare Cu₂O(111): Si₂Cl₆ dissociates at its bond to SiCl₃", "sort": "dissociative adsorption", "process": "Steps of this sort occur in chemical vapour and atomic layer deposition. These molecules and this surface are one of many combinations that were calculated for comparison, and need not be a working process.", "equation": "Si₂Cl₆ → SiCl₃* + SiCl₃*", "notation": "A star marks what is bound to the surface. SiCl₃ is trichlorosilyl.", "surface": "bare Cu₂O(111)", "molecules": ["Si₂Cl₆, hexachlorodisilane (HCDS)"], "series": [{"series": "on several surfaces: Si₂Cl₆ dissociates at its bond to SiCl₃", "what_changes": "the surface", "here": "bare Cu₂O(111)"}], "method": {"slab": "The slab was cut from the bulk crystal, with 4 trilayers, of which the lowest 2 are held. Its back is bare and relaxed. The cell has r²SCAN+rVV10's own lattice constants. This is the stoichiometric face, whose singly bonded Cu have sunk sideways, 1.6 Å from their sites, and move easily. A face without them may be more stable, and wasn't tried. For this record DFT relaxed all but the 48 held atoms of the slab's 96 (Cu₆₄O₃₂), in a periodic cell of 11.96 by 11.96 Å at 120° (1.24 nm²) that is 25 Å high. Any DFT that went into making the slab beforehand, as for its lattice constants, was done in our DFT code, another plane-wave PAW code.", "dft": "Plane-wave PAW DFT in VASP 6.6.1, with a cutoff of 500 eV, the Γ point alone, Gaussian smearing of 0.01 eV and a dipole correction. Each gas is one molecule in a box, at the same cutoff. The PAW datasets are VASP's Cl_h, Cu_GW, O_GW_new and Si, whose projectors are applied in real space on slabs. Structures were converged on r²SCAN+rVV10's own forces, to 0.03 eV/Å unless a doubt says otherwise, by our optimiser, in which a learned potential only chooses the next point. Each energy is then a single point from a fresh start, with its total moment held at a whole number. Where a closed shell on a slab had orbitals that polarise easily, or a narrow gap, a start with opposed moments was tried too, and a triplet if that won, if the gap was narrow or, in r²SCAN+rVV10, if one atom had filled and empty levels close together. A molecule with a small gap was tried at other total moments. Other methods began from r²SCAN+rVV10's moments, and on a slab kept an open shell's total. The lowest state is given, and that search can miss a lower one. The values in HSE06-D3(BJ), rev-vdW-DF2 and RPBE are such single points on r²SCAN+rVV10's structures, and not those methods' own minima or saddles. RPBE has no dispersion term, so can put a state that dispersion binds, as it does a large adsorbed molecule, far too high. Short launches in RPBE start each run, seed its spins, and print the charges of r²SCAN+rVV10's orbitals, which they then hold still. Their energies and forces, of which VASP can warn, aren't used.", "search": "Paths were searched with the potential PET-MAD (PET-MAD-S 1.6, learned from r²SCAN without spin), with D3(BJ) added. From 8 choices of reacting atoms it relaxed 240 poses with the bonds half made, tried to climb from 48 of them to saddles, and drove the bonds from 78 other starts, and found 0 paths. The choices were of these sorts: with the molecule's Si brought to an O atom bonded to three Cu, and its Si to a Cu atom bonded to three Cu and one O; with the molecule's Si brought to an O atom bonded to four Cu, and its Si to a Cu atom bonded to three Cu and one O. A second learned potential made 153 further searches for saddles and relaxed 200 poses of the adsorbed gas. A path, or another reaction altogether, may exist.", "zero_point_terms": "They are harmonic, from the vibrations of 15 atoms at and around the reacting bonds, with all the others held. Each is for r²SCAN+rVV10's own states, and needn't suit a method whose value is between others. DFT's are from central differences of 0.03 Å, which soften the turning of an X–H, so that a free H₂'s or HF's reads up to about 200i cm⁻¹. "}, "known_errors": ["This sort of step missed our check against measurements. Against 2 measured activation energies of water's and methanol's sticking on Si(001), with zero-point terms added, r²SCAN+rVV10 was off by 0.45 eV on average (123% of their mean size), and too low in each. On the same structures the error was 0.27 eV (74%) in HSE06-D3(BJ), 0.33 eV (92%) in rev-vdW-DF2, 0.15 eV (40%) in RPBE. An apparent activation energy of sticking is only a rough measure of the saddle's energy from the gas. No precursor was checked. These checks, and any counts of repeated searches, are from calculations in our DFT code, another code. On our DFT code's structures for 81 cases, VASP's barriers and energies differed from that code's by a mean 0.016 eV in r²SCAN+rVV10 (1.4% of their mean size), by 0.009 eV or less in HSE06-D3(BJ) and RPBE (under 1%), and by 0.031 eV in rev-vdW-DF2 (3%). In the 38 quickest of 64 cases that were repeated whole, r²SCAN+rVV10's values differed by a median 0.013 eV (1%). But three of those searches ended with another path or site, and had values up to fourfold, or 1.5 eV, apart.", "In 97 random steps of this kind, searched with one potential, a second search with twice the tries found a path more than 0.1 eV lower, or one with no barrier, in 16, where barriers averaged 0.9 eV. Three slower ones hadn't ended, and neither search can find a mechanism that wasn't among its routes.", "In our DFT code, a finer k-mesh moved barriers and reaction energies by under 0.01 eV on average (under 1%), and by 0.17 eV at most.", "Energies are electronic ones, extrapolated to no smearing, with no zero-point, thermal or entropy terms and no spin–orbit coupling. They hold for this slab and coverage, and the slab's size wasn't varied for this case."], "doubts": ["Some of these results are doubtful; see the notes after them."], "reacting_bonds": {"where_the_product's_search_began": "with the molecule's Si brought to an O atom bonded to three Cu, and its Si to a Cu atom bonded to three Cu and one O", "bonds_to_form": ["Si97–O95", "Si99–Cu78"], "bonds_to_break": ["Si97–Si99"]}, "outcome": "No path for this step was found, so the barrier is unknown. One search ended thus: “The search with the potential found no path.” The product is the lowest that a separate search with the potential found, relaxed by DFT.", "values": [{"quantity": "barrier", "definition": "No path was found.", "eV": null}, {"quantity": "reaction energy", "definition": "The energy of the surface after the step less that of the reactants apart. It's negative where the step releases energy.", "eV": {"r²SCAN+rVV10": -3.06, "HSE06-D3(BJ)": -3.04, "rev-vdW-DF2": -2.56, "RPBE": -0.75}, "agreement": "The slab's 3 methods with dispersion agree on the sign, and span 0.50 eV, or 16% of r²SCAN+rVV10's value. RPBE, without dispersion, has the same sign as r²SCAN+rVV10.", "zero_point_term_to_add_eV": {"r²SCAN+rVV10": 0.01}}], "notes": ["This or another case's search met a form of the surface 0.11 eV below the one that it began from, and energies count from the lower. A state that doesn't share that form may be too high by about as much.", "HSE06-D3(BJ)'s exact exchange is on VASP's coarser grid (PRECFOCK = Fast). "], "states": {"about": "All of these are r²SCAN+rVV10's, unless a key names another method. An atom's number is its place in the cell, and a bonded neighbour is any atom within about 1.3 times the sum of the covalent radii, which at a saddle can be a mere contact. Energies count from the surface before the step, with any arriving gas far away. A slab's gap and edges are those of the whole thin slab at its k-points, surface states and underside included, so they aren't the material's own. Where a molecule has no bound empty level, its LUMO is a state of its box. The dipole is the whole cell's, and is positive where its positive end is on top. Bader's charges are from VASP's smooth valence density, in basins that critic2 found, and in tests lay up to 0.23 e from those of our DFT code (about 6% of Si's, and 10% of H's). Bader's charges are left out where their basins were doubtful, and on a slab with covalent bonds between like atoms, where their signs can mislead. Hirshfeld's are on another scale, and are usually several times smaller. ", "in_order": [{"state": "the surface before the step", "is": "a minimum", "bonded_neighbours_Å": {"Cu78": "O70 1.90, Cu90 2.41, Cu82 2.44, Cu57 2.49, Cu85 2.53", "O95": "Cu87 1.80, Cu83 1.80, Cu92 1.81"}, "bader_charges_e": {"Cu78": 0.33, "O95": -1.03}, "hirshfeld_charges_e": {"O95": -0.38}, "gap_eV": {"r²SCAN+rVV10": 0.86, "HSE06-D3(BJ)": 2.03}, "band_edges_from_the_vacuum_eV": {"r²SCAN+rVV10": {"highest_filled": -5.06, "lowest_empty": -4.2}, "HSE06-D3(BJ)": {"highest_filled": -5.67, "lowest_empty": -3.65}}, "dipole_e_Å": 0.13}, {"state": "the arriving gas", "is": "a molecule of Si₂Cl₆", "lengths_Å": {"Si97–Si99": 2.33}, "bonded_neighbours_Å": {"Si97": "Cl104 2.03, Cl102 2.03, Cl103 2.03, Si99 2.33", "Si99": "Cl98 2.03, Cl101 2.03, Cl100 2.03, Si97 2.33"}, "hirshfeld_charges_e": {"Si97": 0.26, "Si99": 0.26}, "homo_lumo_gap_eV": {"r²SCAN+rVV10": 6.09, "HSE06-D3(BJ)": 6.83}}, {"state": "the surface after the step", "is": "a minimum", "energy_eV": -3.06, "lengths_Å": {"Si97–O95": 1.58, "Si99–Cu78": 2.2, "Si97–Si99": 4.51}, "bonded_neighbours_Å": {"Cu78": "O70 1.86, Si99 2.20, Cu83 2.49, Cu92 2.51, Cu63 2.74", "O95": "Si97 1.58, Cu87 1.99, Cu92 2.03", "Si97": "O95 1.58, Cl104 2.01, Cl103 2.03, Cl102 2.13", "Si99": "Cl101 2.06, Cl98 2.08, Cl100 2.08, Cu78 2.20"}, "bader_charges_e": {"Cu78": 0.11, "O95": -1.46, "Si97": 2.98, "Si99": 2.11, "sum over the atoms from the gas": 0.74}, "hirshfeld_charges_e": {"O95": -0.36, "Si97": 0.37, "Si99": 0.17}, "gap_eV": {"r²SCAN+rVV10": 0.4, "HSE06-D3(BJ)": 1.14}, "band_edges_from_the_vacuum_eV": {"r²SCAN+rVV10": {"highest_filled": -5.33, "lowest_empty": -4.94}, "HSE06-D3(BJ)": {"highest_filled": -5.99, "lowest_empty": -4.85}}, "dipole_e_Å": -0.12, "other_bonds_since_the_reactants": "Cu57–Cu90, Cu59–Cu87, Cu60–Cu91, Cu62–Cu79, Cu63–Cu78, Cu67–Cu83, Cu77–Cu81, Cu78–Cu83 and 6 more formed, and Cu59–Cu80, Cu77–Cu84, Cu78–Cu82, Cu78–Cu85, Cu78–Cu90, Cu79–Cu83, Cu80–Cu87, Cu80–Cu92 and 1 more parted"}]}, "structures": {"about": "Positions in Å of the reacting groups and the atoms that hold them, with the vacuum along +z. The slab is periodic in its plane, so two bonded atoms may be printed a cell apart. The minima and saddles are r²SCAN+rVV10's.", "the surface before the step": "Cu57 10.20 4.69 11.32; Cu63 7.19 4.54 11.45; O70 8.67 5.44 12.09; Cu78 9.82 5.64 13.59; Cu80 15.15 4.51 13.53; Cu82 10.44 7.97 13.88; Cu83 7.44 2.79 13.88; Cu85 10.72 3.30 13.90; Cu87 4.33 2.43 13.94; Cu90 12.20 5.70 13.94; Cu92 5.67 4.92 13.87; O95 5.82 3.25 14.53", "the surface after the step": "Cu57 10.33 4.63 11.36; Cu63 7.24 4.82 11.42; O70 8.85 5.63 11.86; Cu78 8.68 5.32 13.69; Cu80 2.26 5.32 14.03; Cu82 10.20 8.01 13.94; Cu83 7.28 3.28 13.45; Cu85 10.17 2.60 13.74; Cu87 4.78 3.35 13.59; Cu90 11.63 5.00 13.76; Cu92 6.18 5.41 13.69; O95 4.85 4.69 15.05; Si97 4.12 4.36 16.41; Cl98 7.71 3.42 16.65; Si99 8.53 5.16 15.87; Cl100 10.43 5.26 16.70; Cl101 7.52 6.74 16.74; Cl102 2.12 5.07 16.20; Cl103 3.95 2.37 16.78; Cl104 4.76 5.29 18.08"}, "notes_on_the_results": {"doubts": ["By the surface after the step, Cu60–Cu91 and Cu62–Cu79 formed too. The equation doesn't show that, and the energies include it."]}, "run_times": ["search for the step's paths with the learned potential PET-MAD and D3(BJ), 2 runs (104 atoms): 11,048 to 16,195 s each on 16 vCPUs (AMD EPYC).", "first guesses at the step's saddles with the learned potential PET-MAD and D3(BJ), 2 runs (104 atoms): 468 to 531 s each on 16 vCPUs (AMD EPYC).", "searches for saddles and their ends with a learned potential, and not DFT, 6 runs (104 atoms): 29 to 739 s each on one shared H100.", "turning groups about their bonds, with no energies, 2 runs: 2 to 3 s each on 4 vCPUs (AMD EPYC, Intel Xeon).", "relaxations with a learned potential, and not DFT, 3 runs (104 atoms): 57 to 84 s each on one shared H100.", "checks of the proposed structures with the learned potential PET-MAD and D3(BJ), 3 runs (104 atoms): 25 to 1,064 s each on 8 vCPUs (AMD EPYC, Intel Xeon).", "search for the lowest product with the learned potential PET-MAD and D3(BJ) (104 atoms): 491 s on 16 vCPUs (AMD EPYC).", "r²SCAN+rVV10 relaxation in VASP, with the learned potential PET-MAD choosing the steps (96 atoms): 1,267 s on 16 vCPUs (AMD EPYC).", "r²SCAN+rVV10 single point in VASP, after a rough start in RPBE, 6 runs (96 to 104 atoms): 2,257 to 4,185 s each on 32 vCPUs (AMD EPYC, Intel Xeon).", "r²SCAN+rVV10 relaxation of a molecule in VASP, with the learned potential PET-MAD choosing the steps (8 atoms): 668 s on 8 vCPUs (AMD EPYC).", "r²SCAN+rVV10 single point of a molecule in VASP, after a rough start in RPBE (8 atoms): 175 s on 8 vCPUs (AMD EPYC).", "r²SCAN+rVV10 relaxation in VASP, with the learned potential PET-MAD choosing the steps, 5 runs (96 to 104 atoms): 455 to 1,744 s each on 32 vCPUs (AMD EPYC, Intel Xeon).", "rev-vdW-DF2 single point of a molecule in VASP, after a rough start in RPBE (8 atoms): 82 s on 8 vCPUs (AMD EPYC).", "RPBE single point of a molecule in VASP, after a rough start in RPBE (8 atoms): 45 s on 8 vCPUs (AMD EPYC).", "HSE06-D3(BJ) single point of a molecule in VASP, after a rough start in RPBE (8 atoms): 70 s on 8 vCPUs (AMD EPYC).", "rev-vdW-DF2 single point in VASP, after a rough start in RPBE, 2 runs (96 to 104 atoms): 1,001 to 2,446 s each on 16 vCPUs (AMD EPYC, Intel Xeon).", "RPBE single point in VASP, after a rough start in RPBE, 2 runs (96 to 104 atoms): 697 to 1,766 s each on 16 vCPUs (AMD EPYC).", "HSE06-D3(BJ) single point in VASP, after a rough start in RPBE, 2 runs (96 to 104 atoms): 4,677 to 7,103 s each on 32 vCPUs (AMD EPYC).", "r²SCAN+rVV10 force constants by finite differences in VASP, 2 runs (96 to 104 atoms): 4,081 to 13,934 s each on 32 vCPUs (AMD EPYC, Intel Xeon).", "r²SCAN+rVV10 force constants by finite differences in VASP (8 atoms): 2,089 s on 8 vCPUs (AMD EPYC)."]}